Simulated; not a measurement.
{"material": "Tl(0001) on TiSi₂(111) (C49 structure)", "family": "metal films on silicides and a germanide", "design": {"metal": "Tl(0001)", "substrate": "C49-TiSi2(111)"}, "interface": "Tl(0001) on TiSi₂(111) (C49 structure)", "metal_structure": "hcp", "model": "A clean film on a clean face, at 0 K. It is strained to a common cell with at least six of its atoms to a layer, and never to a smaller one or a multiple of that, even where the two lattices match, so it usually meets the face at many different sites. The work of adhesion is the work to part them, or twice the metal's surface energy if that is less. The contact angle follows from it by the Young–Dupré equation.", "method": "r²SCAN+rVV10 with PAW at 450 eV, in the DFT code. The learned potential PET-MAD searched for the face's reconstruction and the film's placing, and DFT relaxed the lowest that it found, with the ceramic's lower half held and the film's outer layers rigid. There is no dipole correction. Each material's crystal and surface energy, and an insulator's band edges, were calculated once beforehand, and aren't among this design's timed runs.", "check_against_measurements": {"summary": "No measurement of wetting was found for these crystals, so the values are unchecked. On insulating oxides and halides, the same method's changes were 0.73 J/m² off, against 0.84 for predicting none.", "properties": {}}, "work_of_adhesion_J_per_m2": 0.94, "work_to_part_J_per_m2": 1.12, "work_to_part_before_sides_relax_J_per_m2": 1.28, "work_to_part_by_PET_MAD_J_per_m2": 0.9, "given_back_as_sides_relax_J_per_m2": {"film": 0.13, "ceramic": 0.03}, "contact_angle_degrees": 0, "metal_surface_energy_J_per_m2": 0.47, "ceramic_surface_energy_mean_of_both_faces_J_per_m2": 1.95, "first_layer_above_highest_ceramic_atom_angstrom": 2.25, "first_layer_to_nearest_ceramic_atom": {"Tl–Si": {"least_angstrom": 2.84, "mean_angstrom": 3.01, "film_atoms": 10, "film_atoms_near_the_least": 9, "near_means_within_angstrom": 0.35}, "Tl–Ti": {"least_angstrom": 3.05, "mean_angstrom": 3.78, "film_atoms": 10, "film_atoms_near_the_least": 3, "near_means_within_angstrom": 0.35}}, "in_the_top_angstrom_of_a_cell_of_the_bare_face": "3 Si and 1 Ti", "area_angstrom2": 102.9, "film_principal_strains": [0.0209, -0.0436], "angle_as_laid_between_film_shortest_in_plane_bond_and_face_shortest_repeat_degrees": 22.8, "k_mesh": [4, 2, 1], "crystals": ["TiSi₂ is indexed in Cmcm, with a = 3.521 Å, b = 13.469 Å, c = 3.562 Å, as DFT relaxed it. It started from the Materials Project's entry mp-1077503, which PET-MAD relaxed first."], "structure_relaxed_by_PET_MAD": {"cell_angstrom": [[-6.961, 0.0, 0.0], [-2.672, -14.788, 0.0], [0.0, 0.0, 31.151]], "elements": ["Si", "Si", "Si", "Ti", "Ti", "Ti", "Ti", "Ti", "Ti", "Si", "Si", "Si", "Si", "Si", "Si", "Si", "Si", "Si", "Si", "Si", "Si", "Ti", "Ti", "Ti", "Ti", "Ti", "Ti", "Si", "Si", "Si", "Si", "Si", "Si", "Si", "Si", "Si", "Si", "Si", "Si", "Ti", "Ti", "Ti", "Ti", "Ti", "Ti", "Si", "Si", "Si", "Si", "Si", "Si", "Si", "Si", "Si", "Si", "Si", "Si", "Ti", "Ti", "Ti", "Ti", "Ti", "Ti", "Si", "Si", "Si", "Si", "Si", "Si", "Si", "Si", "Si", "Tl", "Tl", "Tl", "Tl", "Tl", "Tl", "Tl", "Tl", "Tl", "Tl", "Tl", "Tl", "Tl", "Tl", "Tl", "Tl", "Tl", "Tl", "Tl", "Tl", "Tl", "Tl", "Tl", "Tl", "Tl", "Tl", "Tl", "Tl", "Tl", "Tl", "Tl", "Tl", "Tl", "Tl", "Tl", "Tl", "Tl", "Tl", "Tl", "Tl"], "positions_angstrom": [[-8.08, -6.868, 5.5], [-7.189, -1.939, 5.5], [-8.971, -11.797, 5.5], [-2.115, -9.245, 5.846], [-1.224, -4.316, 5.846], [-3.006, -14.174, 5.846], [-5.698, -6.085, 6.572], [-4.807, -1.156, 6.572], [-6.589, -11.014, 6.572], [-6.574, -8.467, 6.356], [-5.683, -3.538, 6.356], [-7.465, -13.396, 6.356], [-3.274, -5.237, 7.154], [-2.384, -0.308, 7.154], [-4.165, -10.166, 7.154], [-3.721, -7.691, 7.19], [-2.83, -2.762, 7.19], [-4.612, -12.621, 7.19], [-8.089, -9.425, 8.098], [-7.198, -4.496, 8.098], [-8.98, -14.354, 8.098], [-1.303, -6.878, 8.179], [-0.412, -1.949, 8.179], [-2.194, -11.807, 8.179], [-5.633, -8.614, 8.912], [-4.742, -3.685, 8.912], [-6.524, -13.544, 8.912], [-5.685, -6.065, 9.05], [-4.794, -1.136, 9.05], [-6.576, -10.994, 9.05], [-3.253, -7.779, 9.744], [-2.362, -2.85, 9.744], [-4.144, -12.709, 9.744], [-2.817, -5.313, 9.746], [-1.926, -0.384, 9.746], [-3.708, -10.242, 9.746], [-7.296, -7.03, 10.531], [-6.406, -2.103, 10.533], [-8.186, -11.963, 10.532], [-8.29, -9.4, 10.667], [-7.401, -4.47, 10.677], [-9.182, -14.33, 10.673], [-4.734, -6.251, 11.374], [-3.85, -1.322, 11.381], [-5.626, -11.18, 11.38], [-5.828, -8.624, 11.511], [-4.948, -3.698, 11.523], [-6.724, -13.556, 11.521], [-2.387, -5.394, 12.21], [-1.494, -0.467, 12.203], [-3.27, -10.329, 12.192], [-2.831, -7.853, 12.204], [-1.954, -2.925, 12.213], [-3.727, -12.785, 12.213], [-7.376, -9.552, 13.256], [-6.505, -4.624, 13.312], [-8.265, -14.49, 13.301], [-7.404, -7.006, 13.046], [-6.516, -2.084, 13.051], [-8.285, -11.938, 13.055], [-4.715, -8.802, 13.77], [-3.85, -3.873, 13.79], [-5.622, -13.719, 13.789], [-4.94, -6.256, 14.07], [-3.995, -1.318, 14.106], [-5.832, -11.163, 14.1], [-2.293, -7.949, 14.6], [-1.434, -3.029, 14.613], [-3.179, -12.921, 14.605], [-1.881, -5.457, 14.629], [-1.006, -0.545, 14.614], [-2.786, -10.389, 14.583], [-14.878, -11.681, 16.557], [-11.531, -11.509, 16.888], [-9.744, -14.561, 17.321], [-13.289, -14.622, 16.794], [-11.902, -17.469, 17.351], [-10.211, -20.38, 17.276], [-15.364, -17.469, 16.352], [-13.724, -20.409, 16.826], [-9.69, -8.661, 17.347], [-13.391, -8.45, 16.246], [-14.181, -9.886, 19.801], [-10.768, -9.959, 20.164], [-9.096, -12.803, 20.044], [-12.637, -12.897, 19.99], [-11.061, -15.797, 20.158], [-9.484, -18.706, 20.035], [-14.502, -15.851, 19.898], [-13.032, -18.864, 20.093], [-11.421, -21.74, 20.161], [-14.923, -21.77, 19.943], [-14.512, -12.0, 22.893], [-11.032, -12.0, 22.893], [-9.478, -14.958, 22.893], [-12.959, -14.958, 22.893], [-11.405, -17.915, 22.893], [-9.851, -20.873, 22.893], [-14.885, -17.915, 22.893], [-13.331, -20.873, 22.893], [-9.105, -9.042, 22.893], [-12.586, -9.042, 22.893], [-14.388, -10.028, 25.651], [-10.908, -10.028, 25.651], [-9.354, -12.986, 25.651], [-12.834, -12.986, 25.651], [-11.28, -15.943, 25.651], [-9.727, -18.901, 25.651], [-14.761, -15.943, 25.651], [-13.207, -18.901, 25.651], [-11.653, -21.858, 25.651], [-15.134, -21.858, 25.651]]}, "structure_relaxed_by_DFT": {"cell_angstrom": [[-6.961, 0.0, 0.0], [-2.672, -14.788, 0.0], [0.0, 0.0, 31.151]], "elements": ["Si", "Si", "Si", "Ti", "Ti", "Ti", "Ti", "Ti", "Ti", "Si", "Si", "Si", "Si", "Si", "Si", "Si", "Si", "Si", "Si", "Si", "Si", "Ti", "Ti", "Ti", "Ti", "Ti", "Ti", "Si", "Si", "Si", "Si", "Si", "Si", "Si", "Si", "Si", "Si", "Si", "Si", "Ti", "Ti", "Ti", "Ti", "Ti", "Ti", "Si", "Si", "Si", "Si", "Si", "Si", "Si", "Si", "Si", "Si", "Si", "Si", "Ti", "Ti", "Ti", "Ti", "Ti", "Ti", "Si", "Si", "Si", "Si", "Si", "Si", "Si", "Si", "Si", "Tl", "Tl", "Tl", "Tl", "Tl", "Tl", "Tl", "Tl", "Tl", "Tl", "Tl", "Tl", "Tl", "Tl", "Tl", "Tl", "Tl", "Tl", "Tl", "Tl", "Tl", "Tl", "Tl", "Tl", "Tl", "Tl", "Tl", "Tl", "Tl", "Tl", "Tl", "Tl", "Tl", "Tl", "Tl", "Tl", "Tl", "Tl", "Tl", "Tl"], "positions_angstrom": [[-8.08, -6.868, 5.5], [-7.189, -1.939, 5.5], [-8.971, -11.797, 5.5], [-2.115, -9.245, 5.846], [-1.224, -4.316, 5.846], [-3.006, -14.174, 5.846], [-5.698, -6.085, 6.572], [-4.807, -1.156, 6.572], [-6.589, -11.014, 6.572], [-6.574, -8.467, 6.356], [-5.683, -3.538, 6.356], [-7.465, -13.396, 6.356], [-3.274, -5.237, 7.154], [-2.384, -0.308, 7.154], [-4.165, -10.166, 7.154], [-3.721, -7.691, 7.19], [-2.83, -2.762, 7.19], [-4.612, -12.621, 7.19], [-8.089, -9.425, 8.098], [-7.198, -4.496, 8.098], [-8.98, -14.354, 8.098], [-1.303, -6.878, 8.179], [-0.412, -1.949, 8.179], [-2.194, -11.807, 8.179], [-5.633, -8.614, 8.912], [-4.742, -3.685, 8.912], [-6.524, -13.544, 8.912], [-5.685, -6.065, 9.05], [-4.794, -1.136, 9.05], [-6.576, -10.994, 9.05], [-3.253, -7.779, 9.744], [-2.362, -2.85, 9.744], [-4.144, -12.709, 9.744], [-2.817, -5.313, 9.746], [-1.926, -0.384, 9.746], [-3.708, -10.242, 9.746], [-7.267, -7.047, 10.546], [-6.374, -2.12, 10.547], [-8.158, -11.976, 10.543], [-8.277, -9.423, 10.665], [-7.386, -4.494, 10.679], [-9.168, -14.354, 10.672], [-4.733, -6.253, 11.4], [-3.85, -1.325, 11.404], [-5.629, -11.185, 11.398], [-5.817, -8.634, 11.53], [-4.927, -3.702, 11.545], [-6.713, -13.563, 11.538], [-2.362, -5.41, 12.221], [-1.473, -0.479, 12.203], [-3.253, -10.346, 12.19], [-2.812, -7.871, 12.198], [-1.925, -2.942, 12.215], [-3.706, -12.803, 12.211], [-7.326, -9.559, 13.283], [-6.42, -4.635, 13.31], [-8.195, -14.496, 13.299], [-7.374, -7.018, 13.09], [-6.495, -2.089, 13.094], [-8.27, -11.95, 13.084], [-4.704, -8.82, 13.786], [-3.816, -3.886, 13.815], [-5.595, -13.742, 13.805], [-4.878, -6.262, 14.096], [-3.964, -1.318, 14.121], [-5.795, -11.189, 14.096], [-2.31, -7.979, 14.598], [-1.411, -3.058, 14.641], [-3.161, -12.948, 14.628], [-1.855, -5.491, 14.668], [-1.044, -0.584, 14.632], [-2.79, -10.424, 14.601], [-14.794, -11.689, 16.591], [-11.471, -11.446, 16.908], [-9.702, -14.606, 17.259], [-13.2, -14.57, 16.79], [-11.893, -17.45, 17.351], [-10.249, -20.329, 17.262], [-15.225, -17.488, 16.41], [-13.697, -20.398, 16.846], [-9.553, -8.652, 17.339], [-13.191, -8.323, 16.379], [-14.189, -9.948, 19.78], [-10.787, -10.021, 19.987], [-9.116, -12.796, 19.867], [-12.688, -12.956, 19.828], [-11.047, -15.81, 20.039], [-9.477, -18.701, 19.889], [-14.497, -15.907, 19.657], [-13.062, -18.946, 19.937], [-11.426, -21.785, 20.034], [-14.968, -21.85, 19.695], [-14.502, -11.968, 22.641], [-11.022, -11.968, 22.641], [-9.468, -14.925, 22.641], [-12.949, -14.925, 22.641], [-11.395, -17.883, 22.641], [-9.841, -20.84, 22.641], [-14.875, -17.883, 22.641], [-13.321, -20.84, 22.641], [-9.095, -9.01, 22.641], [-12.576, -9.01, 22.641], [-14.378, -9.996, 25.399], [-10.898, -9.996, 25.399], [-9.344, -12.953, 25.399], [-12.824, -12.953, 25.399], [-11.27, -15.911, 25.399], [-9.717, -18.868, 25.399], [-14.751, -15.911, 25.399], [-13.197, -18.868, 25.399], [-11.643, -21.826, 25.399], [-15.124, -21.826, 25.399]]}, "work_of_adhesion_is_capped": "The calculated work to part is larger than the metal's own work of cohesion, so the work of adhesion is the latter. The work to part is the interface's, and a margin of under about 0.1 J/m² doesn't settle which would break first.", "run_times": ["search of a film's placings with PET-MAD (112 atoms): 76 s on 16 vCPUs (AMD EPYC).", "r²SCAN+rVV10 relaxation of a slab, 5 runs (40 to 112 atoms): 74 to 308 s each on 16 vCPUs (AMD EPYC)."]}